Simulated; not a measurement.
{"formula": "Cu2Si", "space_group": "C2/m", "property": "relaxed structure and formation energy", "method": {"name": "r²SCAN", "program": "dft", "known_error": "On alloys and other crystals with few anions or none in our tests, it missed measured formation enthalpies by 0.05 eV per atom and volumes by 1.5% on average. Its competing phases and elements may have used any of our builds. Put on one zero, their energies agreed within 0.13 meV per atom in nine of ten, but about one magnetic run in fifty ended in another state."}, "notes": ["A learned potential took the relaxation's first steps, and DFT finished it. No distortion of lower symmetry was looked for, except any that an order of spins or orbitals brings, so the crystal may be unstable against one.", "The hull is built from a list of measured and predicted phases of these elements, in the same method. Most of those were relaxed by a learned potential and then loosely by DFT, which in a few left the potential's cell as it was.", "In our tests the cohesive energies of 22 transition metals missed by 0.4 eV per atom on average, and a compound carries its elements' errors in proportion.", "The states at the Fermi level are averaged over about 0.1 eV.", "A label such as Cu1 counts that element's sites, in the structure's order.", "The formation energy is relative to fcc Cu and diamond Si."], "caution": "Some of these results are doubtful; see the notes after them.", "values": {"formation_energy_eV_per_atom": 0.049, "energy_above_hull_meV_per_atom": 117, "cohesive_energy_eV_per_atom": 4.1, "band_gap_eV": 0.0, "states_at_fermi_level_per_eV_per_atom": 0.27, "unenhanced_sommerfeld_coefficient_mJ_per_K2_per_mol_of_atoms": 0.63, "density_g_per_cm3": 7.04, "volume_Å3_per_atom": 12.21, "magnetic_order": "none", "dimensions_of_bonding": 3, "is_polar": false, "nearest_neighbours_Å": {"Cu–Si": 2.44}, "neighbours": {"Cu1": "5 Si (2 at 2.44, 2 at 2.57 and 1 at 2.67 Å) and 6 Cu (2 at 2.55, 2 at 2.58 and 2 at 2.59 Å)", "Cu2": "3 Si (1 at 2.45 and 2 at 2.47 Å) and 9 Cu at 2.55 to 2.67 Å [anticuboctahedron]", "Si": "8 Cu at 2.44 to 2.67 Å and 2 Si at 2.55 Å"}, "lowest_mixture_of_other_formulas": [{"formula": "Cu4Si", "space_group": "P2_13", "share_of_atoms": 0.833, "formation_energy_eV_per_atom": -0.081, "structure_is_from": "our own calculations"}, {"formula": "Si", "share_of_atoms": 0.167}], "energy_above_that_mixture_meV_per_atom": 117}, "structure": {"cell": {"a": 9.803, "b": 2.551, "c": 6.426, "beta": 114.29}, "sites": [["Cu", "4i", 0.0581, 0, 0.3097], ["Cu", "4i", 0.36, 0, 0.9691], ["Si", "4i", 0.3374, 0, 0.3353]], "relaxed_in": "r²SCAN", "before_relaxation": {"source": "a calculated one from the Alexandria database", "space_group": "C2/m", "cell": {"a": 10.016, "b": 2.547, "c": 6.506, "beta": 113.98}, "sites": [["Cu", "4i", 0.0579, 0, 0.3122], ["Cu", "4i", 0.3612, 0, 0.9709], ["Si", "4i", 0.3335, 0, 0.3337]]}}, "notes_on_the_results": {"notes": ["Another structure of this formula, one from Alexandria in space group P-62m, lies 20 meV per atom below the crystal. That structure has a formation energy of 0.029 eV per atom and 12.0 Å³ per atom, and is listed with 9 atoms in its primitive cell. On its own mesh of k-points, that structure's gap is zero in r²SCAN.", "No lower state came from starting with parallel spins."]}, "run_times": {"relaxation_and_ground_state": ["The learned potential PET-MAD, first guess at the structure, which DFT may not use (6 atoms): 15 s on 4 vCPUs (AMD EPYC).", "r²SCAN single point, 5 runs (6 atoms): from 8 s (432 k-points, light settings) to 19 s (1,323 k-points) on 4 vCPUs (Intel Xeon), summing to 72 s.", "r²SCAN relaxation, 2 runs (6 atoms): 14 s (525 k-points, 6 steps) and 14 s (1,323 k-points, 4 steps) on 16 vCPUs.", "r²SCAN single point with band energies (6 atoms, 735 k-points, bands at 798 k-points): 9 s on 16 vCPUs (AMD EPYC).", "Together these used 16 vCPU-minutes."]}}